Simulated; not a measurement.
{"series": "Single impacts of Ar at 50 eV on α-quartz SiO₂(0001) with 9.7 geminal silanols per nm², along the normal", "what_changes": "the aim", "about": "These values are gathered from the members' own records, and the series may have further members that aren't given here. A pair of members is compared in the methods that have both. The methods disagree on it if two put it in opposite orders, each by more than any stated margin, and it's otherwise too close to tell if one is within that margin. Signs are counted likewise. A percentage is null where the mean size is within the margin. Agreement between methods doesn't show that they're right.", "quantities": [{"quantity": "the projectile's greatest depth beneath the host's highest atom, in Å", "methods_and_checks": ["Each value is from one trajectory of a neutral atom into a slab at rest, by Born–Oppenheimer dynamics in VASP in the functional that is named. It hasn't been checked against measurements."], "members": [{"member": "a point 0.1 Å from the highest Si atom", "note": "Its own record lists a doubt.", "r²SCAN": -0.07}, {"member": "point 1 of an evenly scattered sequence", "note": "Its own record lists a doubt.", "r²SCAN": 2.19}]}, {"quantity": "the greatest kinetic energy of any of the slab's atoms, in eV", "methods_and_checks": ["Each value is from one trajectory of a neutral atom into a slab at rest, by Born–Oppenheimer dynamics in VASP in the functional that is named. It hasn't been checked against measurements."], "members": [{"member": "a point 0.1 Å from the highest Si atom", "note": "Its own record lists a doubt.", "r²SCAN": 13.81}, {"member": "point 1 of an evenly scattered sequence", "note": "Its own record lists a doubt.", "r²SCAN": 16.29}]}, {"quantity": "the potential energy at the step with the greatest force on the projectile, in eV", "methods_and_checks": ["Single points in VASP on structures from one r²SCAN trajectory for each member, counted from the slab at rest and the projectile far away. All the methods share those structures, and what an impact leaves is partly chance, so their agreement doesn't make a jump between members a trend. No such energy has been checked against a measurement."], "members": [{"member": "a point 0.1 Å from the highest Si atom", "note": "Its own record lists a doubt.", "r²SCAN": 22.91, "r²SCAN+rVV10": 22.74, "PBEsol": 22.05, "RPBE": 23.6}, {"member": "point 1 of an evenly scattered sequence", "note": "Its own record lists a doubt.", "r²SCAN": 17.17, "r²SCAN+rVV10": 16.97, "PBEsol": 16.36, "RPBE": 17.88}], "agreement": {"margin": 0.2, "all methods": {"on_each_member's_sign": {"agree": 2, "disagree": 0}, "on_each_pair's_order": {"agree": 1, "disagree": 0}}, "r²SCAN+rVV10 against r²SCAN": {"on_each_member's_sign": {"agree": 2, "disagree": 0}, "on_each_pair's_order": {"agree": 1, "disagree": 0}, "mean_difference": -0.185, "mean_absolute_difference_as_percent_of_the_mean_size": 0.9, "mean_absolute_difference_in_changes_between_members_as_percent_of_their_mean_size": 0.5}, "PBEsol against r²SCAN": {"on_each_member's_sign": {"agree": 2, "disagree": 0}, "on_each_pair's_order": {"agree": 1, "disagree": 0}, "mean_difference": -0.835, "mean_absolute_difference_as_percent_of_the_mean_size": 4.2, "mean_absolute_difference_in_changes_between_members_as_percent_of_their_mean_size": 0.9}, "RPBE against r²SCAN": {"on_each_member's_sign": {"agree": 2, "disagree": 0}, "on_each_pair's_order": {"agree": 1, "disagree": 0}, "mean_difference": 0.7, "mean_absolute_difference_as_percent_of_the_mean_size": 3.5, "mean_absolute_difference_in_changes_between_members_as_percent_of_their_mean_size": 0.3}}}, {"quantity": "the lasting energy of the relaxed slab and of all that left it, in eV", "methods_and_checks": ["Single points in VASP on structures from one r²SCAN trajectory for each member, counted from the slab at rest and the projectile far away. All the methods share those structures, and what an impact leaves is partly chance, so their agreement doesn't make a jump between members a trend. No such energy has been checked against a measurement. The periodic cells are small, which can change what leaves and the damage. Such cells were tested against much larger ones with Ar, on a learned potential. Where either cell lost an atom off its top, both lost as many in about 70%. The counts of broken bonds differed by 28% of their mean. Bonds are judged by distance."], "members": [{"member": "a point 0.1 Å from the highest Si atom", "note": "Its own record lists a doubt.", "r²SCAN": 4.33, "r²SCAN+rVV10": 4.28, "PBEsol": 3.88, "RPBE": 4.27}, {"member": "point 1 of an evenly scattered sequence", "note": "Its own record lists a doubt.", "r²SCAN": 9.84, "r²SCAN+rVV10": 9.71, "PBEsol": 9.42, "RPBE": 9.45}], "agreement": {"margin": 0.3, "all methods": {"on_each_member's_sign": {"agree": 2, "disagree": 0}, "on_each_pair's_order": {"agree": 1, "disagree": 0}}, "r²SCAN+rVV10 against r²SCAN": {"on_each_member's_sign": {"agree": 2, "disagree": 0}, "on_each_pair's_order": {"agree": 1, "disagree": 0}, "mean_difference": -0.09, "mean_absolute_difference_as_percent_of_the_mean_size": 1.3, "mean_absolute_difference_in_changes_between_members_as_percent_of_their_mean_size": 1.5}, "PBEsol against r²SCAN": {"on_each_member's_sign": {"agree": 2, "disagree": 0}, "on_each_pair's_order": {"agree": 1, "disagree": 0}, "mean_difference": -0.435, "mean_absolute_difference_as_percent_of_the_mean_size": 6.1, "mean_absolute_difference_in_changes_between_members_as_percent_of_their_mean_size": 0.5}, "RPBE against r²SCAN": {"on_each_member's_sign": {"agree": 2, "disagree": 0}, "on_each_pair's_order": {"agree": 1, "disagree": 0}, "mean_difference": -0.225, "mean_absolute_difference_as_percent_of_the_mean_size": 3.2, "mean_absolute_difference_in_changes_between_members_as_percent_of_their_mean_size": 6.0}}}]}